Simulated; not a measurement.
{"formula": "WNi2RhPt2", "space_group": "Pmc2_1", "property": "relaxed structure and formation energy", "method": {"name": "r²SCAN", "program": "dft", "known_error": "On magnetic metals in our tests, it missed measured formation enthalpies by 0.08 eV per atom and volumes by 2% on average. Its competing phases and elements may have used any of our builds. Put on one zero, their energies agreed within 0.13 meV per atom in nine of ten, but about one magnetic run in fifty ended in another state."}, "notes": ["A learned potential took the relaxation's first steps, and DFT finished it. No distortion of lower symmetry was looked for, except any that an order of spins or orbitals brings, so the crystal may be unstable against one.", "The values with spin–orbit coupling rest on a further run, with no atom moved and the spins started along c. All the others leave it out.", "The hull is built from a list of measured and predicted phases of these elements, in the same method. Most of those were relaxed by a learned potential and then loosely by DFT, which in a few left the potential's cell as it was.", "In our tests the cohesive energies of 22 transition metals missed by 0.4 eV per atom on average, and a compound carries its elements' errors in proportion.", "The states at the Fermi level are averaged over about 0.1 eV.", "A label such as Ni1 counts that element's sites, in the structure's order.", "The formation energy is relative to bcc W, ferromagnetic fcc Ni, fcc Rh and fcc Pt.", "Our list of phases has no other structure of this formula, so none was compared."], "caution": "Some of these results are doubtful; see the notes after them.", "structure": {"cell": {"a": 3.719, "b": 8.161, "c": 5.357}, "sites": [["W", "2a", 0, 0.1705, 0], ["Ni", "2a", 0, 0.1553, 0.4813], ["Ni", "2b", 0.5, 0.3232, 0.2363], ["Rh", "2b", 0.5, 0.0087, 0.2346], ["Pt", "2a", 0, 0.4936, 0.9843], ["Pt", "2b", 0.5, 0.3177, 0.7254]], "relaxed_in": "r²SCAN", "before_relaxation": {"source": "a calculated one from the Alexandria database", "space_group": "Pmc2_1", "cell": {"a": 3.763, "b": 8.224, "c": 5.414}, "sites": [["W", "2a", 0, 0.1702, 0], ["Ni", "2a", 0, 0.1564, 0.4812], ["Ni", "2b", 0.5, 0.3237, 0.2378], ["Rh", "2b", 0.5, 0.0081, 0.2354], ["Pt", "2a", 0, 0.4934, 0.9869], ["Pt", "2b", 0.5, 0.3185, 0.7278]]}}, "values": {"formation_energy_eV_per_atom": -0.138, "energy_above_hull_meV_per_atom": 80, "cohesive_energy_eV_per_atom": 5.82, "band_gap_eV": 0.0, "states_at_fermi_level_per_eV_per_atom": 0.83, "unenhanced_sommerfeld_coefficient_mJ_per_K2_per_mol_of_atoms": 1.95, "density_g_per_cm3": 16.22, "volume_Å3_per_atom": 13.55, "magnetic_order": "ferromagnetic", "kind_of_order_is_decided_in_this_method": false, "net_moment_μB_per_formula_unit": 0.44, "formation_energy_with_spin_orbit_eV_per_atom": -0.129, "band_gap_with_spin_orbit_eV": 0.0, "states_at_fermi_level_with_spin_orbit_per_eV_per_atom": 0.83, "dimensions_of_bonding": 3, "is_polar": true, "nearest_neighbours_Å": {"Ni–Rh": 2.57, "W–Ni": 2.57, "Ni–Pt": 2.62, "W–Pt": 2.64}, "neighbours": {"W": "5 Ni at 2.57 to 2.78 Å, 4 Rh (2 at 2.60 and 2 at 2.76 Å) and 3 Pt (1 at 2.64 and 2 at 2.66 Å) [cuboctahedron]", "Ni1": "4 Rh (2 at 2.58 and 2 at 2.66 Å), 3 W (1 at 2.58, 1 at 2.66 and 1 at 2.78 Å), 3 Pt (2 at 2.63 and 1 at 2.87 Å) and 2 Ni at 2.66 Å [cuboctahedron]", "Ni2": "1 Rh at 2.57 Å, 2 W at 2.57 Å, 7 Pt at 2.62 to 2.93 Å and 2 Ni at 2.66 Å [cuboctahedron]", "Rh": "5 Ni (1 at 2.57, 2 at 2.58 and 2 at 2.66 Å), 4 W (2 at 2.60 and 2 at 2.76 Å), 1 Pt at 2.66 Å and 2 Rh at 2.68 Å [cuboctahedron]", "Pt1": "1 W at 2.64 Å, 6 Pt (2 at 2.68, 2 at 2.73 and 2 at 2.74 Å) and 5 Ni (2 at 2.69, 2 at 2.73 and 1 at 2.87 Å) [cuboctahedron]", "Pt2": "5 Ni at 2.62 to 2.93 Å, 2 W at 2.66 Å, 1 Rh at 2.66 Å and 4 Pt (2 at 2.73 and 2 at 2.74 Å) [cuboctahedron]"}, "shortest_distances_of_other_pairs_Å": {"W–W": 3.72}, "lowest_mixture_of_other_formulas": [{"formula": "Ni3Pt", "space_group": "Pm-3m", "share_of_atoms": 0.444, "formation_energy_eV_per_atom": -0.09, "structure_is_from": "the Materials Project"}, {"formula": "WPt2", "space_group": "Immm", "share_of_atoms": 0.333, "formation_energy_eV_per_atom": -0.348, "structure_is_from": "the Materials Project"}, {"formula": "WRh3", "space_group": "P6_3/mmc", "share_of_atoms": 0.222, "formation_energy_eV_per_atom": -0.28, "structure_is_from": "the Materials Project"}], "energy_above_that_mixture_meV_per_atom": 80}, "notes_on_the_results": {"notes": ["The magnetic order is undecided, since the lowest states are too close to rank with confidence. DFT often gives a metal weak moments that the real one lacks, so this one's may not be real."]}, "run_times": {"relaxation_and_ground_state": ["The learned potential PET-OMat, first guess at the structure, which DFT may not use (12 atoms): 8 s on 4 vCPUs (Intel Xeon).", "r²SCAN single point, 7 runs (12 atoms): from 21 s (210 k-points, light settings) to 99 s (240 k-points, spin-polarised, light settings) on 4 vCPUs (Intel Xeon), summing to 6.8 min.", "r²SCAN single point, 12 runs (spin-polarised): from 34 s to 2.8 min (both of those: 24 atoms, 120 k-points, light settings) on 16 vCPUs (Intel Xeon), summing to 16 min.", "r²SCAN relaxation (12 atoms, 240 k-points, spin-polarised, 5 steps): 31 s on 16 vCPUs (Intel Xeon).", "r²SCAN single point with band energies (12 atoms, 560 k-points, bands at 244 k-points, spin-polarised): 60 s on 16 vCPUs (Intel Xeon).", "r²SCAN single point with density of states (12 atoms, 128 k-points, 1,024-point k-mesh for the density of states, spin-polarised): 37 s on 16 vCPUs (Intel Xeon).", "r²SCAN+SOC single point with density of states (12 atoms, 128 k-points, 1,024-point k-mesh for the density of states): 1.9 min on 16 vCPUs (Intel Xeon).", "Together these used 5.7 vCPU-hours."]}}